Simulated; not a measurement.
{"formula": "Zr3Rh2Zn", "space_group": "P4/mmm", "property": "Bader charges", "method": {"name": "r²SCAN, with Bader's analysis of the density", "program": "our DFT code", "known_error": "In our tests on over 100 crystals, our DFT code's and VASP's mean charges of an element differed by 0.01 e in the median, and by about 0.3 e at most, in perchlorates, where our DFT code's match a calculation with all the electrons."}, "notes": ["Sites are numbered by element in the order of the structure's list, and are given only where an element's atoms differ by 0.05 e or more.", "A Bader charge is not an oxidation state: in a salt it's usually smaller, and in an alloy it also counts how the atoms share the space.", "Our own script averages the atoms' charges, and gives any maximum of the density on a bond between two like atoms of a non-metal or metalloid to those atoms.", "Electrons between the atoms, as in an electride, count as an atom's unless the density has a maximum there."], "values": {"mean_charges_e": {"Zr": 1.43, "Rh": -1.63, "Zn": -1.03}, "charges_of_unlike_sites_e": {"Zr1": 1.55, "Zr2": 1.37}, "mean_basin_volumes_Å3": {"Zr": 14.5, "Rh": 22.2, "Zn": 19.3}}, "structure": {"cell": {"a": 3.36, "c": 9.491}, "sites": [["Zr", "1a", 0, 0, 0], ["Zr", "2g", 0, 0, 0.3283], ["Rh", "2h", 0.5, 0.5, 0.1658], ["Zn", "1d", 0.5, 0.5, 0.5]], "relaxed_in": "r²SCAN", "starting_structure": "a calculated one from the Alexandria database"}, "ground_state": {"method": "r²SCAN", "program": "our DFT code", "energy_above_hull_meV_per_atom": 48, "magnetic_order": "none"}, "run_times": {"this_property": ["Our DFT code, r²SCAN single point with Bader charges (6 atoms, 864 k-points): 19 s on 4 vCPUs (AMD EPYC)."]}}